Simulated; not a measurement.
{"material": "amorphous Mg₀.₆La₀.₄O₁.₂ on GaN", "family": "amorphous insulators on GaN and silicon carbide", "design": {"channel": "GaN", "host": "Mg", "guest": "La", "share": 0.4, "nitrogen": 0}, "what": "one periodic stack of amorphous Mg₀.₆La₀.₄O₁.₂ and GaN(0001), with two interfaces", "formula": "Ga120La20Mg30H18N120O69", "method": "Quenched from the melt with the learned potential PET-MAD, and partly relaxed in r²SCAN with the channel's inner planes held. The barriers use this stack's line-up, HSE06 edges for the channel, and dielectric-dependent PBE0 edges for the vibrating glass. The channel is two mirrored halves, whose backs are capped with hydrogen and face each other across a gap.", "check_against_measurements": {"summary": "Barriers for holes were compared with 18 photoemission values from three groups, mostly of simple oxides on GaN. A change of insulator within one group's values was 0.63 eV off, against 1.03 eV for predicting no change, but among the metal oxides alone it was hardly better than predicting no change. Barriers for electrons failed the same check (1.6 eV off, no better than no change), and oxynitrides, the interface's own dipole and the other properties are unchecked.", "properties": {"barrier for holes": {"bar": "missed, with an error in a change of 0.63 eV, where 0.5 was allowed and predicting no change gives 1.03", "least_change_taken_as_resolved": "0.65 eV"}}, "failed": {"barrier for electrons": "an error in a change of 1.63 eV, against a bar of 0.50 and 1.60 for predicting no change"}}, "known_limit": "Against 12 measured cases on GaN and SiC, ten of this method's conduction edges were within about 0.8 eV, as often high as low. MgO's was about 3 eV too low, and that of an oxide of Al and Ti 1.5 eV too high. So a change in the barrier for electrons between insulators was no better than predicting none.", "caveats": ["By our own rule, a cell is partly crystallised if its cations' strongest Bragg peak is over half a perfect crystal's. Glassy ones have 0.15 to 0.4 of it, and some lie between.", "The hybrid's gaps of these glasses can miss those of real films by about 2 eV either way. Silica's is 9.9 eV against a measured 8.9 (Afanas'ev and Stesmans, 2000), and MgO's barriers on GaN are 2.3 eV for holes and 0.1 for electrons, against a measured 1.2 and 2.8 (Supardan and colleagues, 2019)."], "why_null": "On GaN, this method put the conduction edge about 3 eV too low for MgO, and 1.5 eV too high for an oxide of Al and Ti, so it gives no barrier for electrons for insulators like those.", "against_photoemission": "This very pair wasn't compared. In the check's MgO on GaN, the insulator's conduction edge over the channel's valence edge is 2.91 eV below one group's measured value, and the barrier for holes is 1.12 eV above one group's measured value. This design may miss by another amount.", "quench_ps": 13.8, "partly_crystallised": false, "strongest_bragg_peak_of_the_cations": 0.2, "barriers_ev": {"electrons": null, "holes": 0.612}, "r2scan_gap_at_one_k_point_ev": 2.149, "largest_force_left_ev_angstrom": 0.115, "structure_from_learned_potential": {"lattice_angstrom": [[9.567, 5.524, 0.0], [-9.567, 5.524, 0.0], [0.0, 0.0, 46.682]], "sites_fractional": [["Ga", 0.0015, 0.5012, 0.6016], ["Ga", 0.1703, 0.8345, 0.5917], ["Ga", 0.0016, 0.0026, 0.599], ["Ga", 0.1704, 0.3374, 0.6005], ["Ga", 0.3386, 0.6698, 0.5999], ["Ga", 0.3324, 0.1673, 0.6024], ["Ga", 0.5042, 0.4969, 0.6011], ["Ga", 0.673, 0.838, 0.5983], ["Ga", 0.5043, 0.9991, 0.6031], ["Ga", 0.6698, 0.332, 0.6016], ["Ga", 0.8312, 0.6631, 0.6022], ["Ga", 0.8397, 0.1651, 0.6035], ["N", 0.1691, 0.6662, 0.5867], ["N", 0.3377, 0.0032, 0.5875], ["N", 0.1704, 0.17, 0.5869], ["N", 0.3386, 0.5019, 0.5871], ["N", 0.502, 0.8362, 0.5866], ["N", 0.5021, 0.3305, 0.5877], ["N", 0.6682, 0.6654, 0.5871], ["N", 0.8375, 0.0043, 0.5859], ["N", 0.6716, 0.1647, 0.5887], ["N", 0.8349, 0.4996, 0.5875], ["N", 0.0004, 0.8316, 0.5871], ["N", 0.0018, 0.334, 0.5877], ["Ga", 0.1666, 0.6638, 0.5442], ["Ga", 0.3371, 0.0035, 0.5447], ["Ga", 0.1678, 0.1677, 0.5453], ["Ga", 0.3343, 0.4998, 0.5453], ["Ga", 0.5002, 0.8343, 0.5451], ["Ga", 0.5007, 0.3333, 0.5457], ["Ga", 0.6665, 0.6659, 0.5453], ["Ga", 0.8336, 0.0017, 0.5447], ["Ga", 0.6681, 0.1664, 0.5464], ["Ga", 0.8332, 0.4997, 0.5457], ["Ga", 0.9974, 0.8327, 0.5443], ["Ga", 0.9995, 0.3324, 0.5458], ["N", 0.0, 0.5, 0.5317], ["N", 0.1667, 0.8333, 0.5317], ["N", 0.0, 0.0, 0.5317], ["N", 0.1667, 0.3333, 0.5317], ["N", 0.3333, 0.6667, 0.5317], ["N", 0.3333, 0.1667, 0.5317], ["N", 0.5, 0.5, 0.5317], ["N", 0.6667, 0.8333, 0.5317], ["N", 0.5, 0.0, 0.5317], ["N", 0.6667, 0.3333, 0.5317], ["N", 0.8333, 0.6667, 0.5317], ["N", 0.8333, 0.1667, 0.5317], ["Ga", 0.0, 0.5, 0.4898], ["Ga", 0.1667, 0.8333, 0.4898], ["Ga", 0.0, 0.0, 0.4898], ["Ga", 0.1667, 0.3333, 0.4898], ["Ga", 0.3333, 0.6667, 0.4898], ["Ga", 0.3333, 0.1667, 0.4898], ["Ga", 0.5, 0.5, 0.4898], ["Ga", 0.6667, 0.8333, 0.4898], ["Ga", 0.5, 0.0, 0.4898], ["Ga", 0.6667, 0.3333, 0.4898], ["Ga", 0.8333, 0.6667, 0.4898], ["Ga", 0.8333, 0.1667, 0.4898], ["N", 0.1667, 0.6667, 0.476], ["N", 0.3333, 1.0, 0.476], ["N", 0.1667, 0.1667, 0.476], ["N", 0.3333, 0.5, 0.476], ["N", 0.5, 0.8333, 0.476], ["N", 0.5, 0.3333, 0.476], ["N", 0.6667, 0.6667, 0.476], ["N", 0.8333, 1.0, 0.476], ["N", 0.6667, 0.1667, 0.476], ["N", 0.8333, 0.5, 0.476], ["N", 0.0, 0.8333, 0.476], ["N", 1.0, 0.3333, 0.476], ["Ga", 0.1667, 0.6667, 0.4341], ["Ga", 0.3333, 1.0, 0.4341], ["Ga", 0.1667, 0.1667, 0.4341], ["Ga", 0.3333, 0.5, 0.4341], ["Ga", 0.5, 0.8333, 0.4341], ["Ga", 0.5, 0.3333, 0.4341], ["Ga", 0.6667, 0.6667, 0.4341], ["Ga", 0.8333, 1.0, 0.4341], ["Ga", 0.6667, 0.1667, 0.4341], ["Ga", 0.8333, 0.5, 0.4341], ["Ga", 0.0, 0.8333, 0.4341], ["Ga", 1.0, 0.3333, 0.4341], ["N", 0.0, 0.5, 0.4204], ["N", 0.1667, 0.8333, 0.4204], ["N", 0.0, 0.0, 0.4204], ["N", 0.1667, 0.3333, 0.4204], ["N", 0.3333, 0.6667, 0.4204], ["N", 0.3333, 0.1667, 0.4204], ["N", 0.5, 0.5, 0.4204], ["N", 0.6667, 0.8333, 0.4204], ["N", 0.5, 0.0, 0.4204], ["N", 0.6667, 0.3333, 0.4204], ["N", 0.8333, 0.6667, 0.4204], ["N", 0.8333, 0.1667, 0.4204], ["Ga", 0.0, 0.5, 0.3785], ["Ga", 0.1667, 0.8333, 0.3785], ["Ga", 0.0, 0.0, 0.3785], ["Ga", 0.1667, 0.3333, 0.3785], ["Ga", 0.3333, 0.6667, 0.3785], ["Ga", 0.3333, 0.1667, 0.3785], ["Ga", 0.5, 0.5, 0.3785], ["Ga", 0.6667, 0.8333, 0.3785], ["Ga", 0.5, 0.0, 0.3785], ["Ga", 0.6667, 0.3333, 0.3785], ["Ga", 0.8333, 0.6667, 0.3785], ["Ga", 0.8333, 0.1667, 0.3785], ["N", 0.1667, 0.6667, 0.3648], ["N", 0.3333, 1.0, 0.3648], ["N", 0.1667, 0.1667, 0.3648], ["N", 0.3333, 0.5, 0.3648], ["N", 0.5, 0.8333, 0.3648], ["N", 0.5, 0.3333, 0.3648], ["N", 0.6667, 0.6667, 0.3648], ["N", 0.8333, 1.0, 0.3648], ["N", 0.6667, 0.1667, 0.3648], ["N", 0.8333, 0.5, 0.3648], ["N", 0.0, 0.8333, 0.3648], ["N", 1.0, 0.3333, 0.3648], ["H", 0.3333, 1.0, 0.3429], ["H", 0.1667, 0.1667, 0.3429], ["H", 0.3333, 0.5, 0.3429], ["H", 0.5, 0.8333, 0.3429], ["H", 0.6667, 0.6667, 0.3429], ["H", 0.6667, 0.1667, 0.3429], ["H", 0.8333, 0.5, 0.3429], ["H", 0.0, 0.8333, 0.3429], ["H", 1.0, 0.3333, 0.3429], ["Ga", 0.0002, 0.5073, 0.9982], ["Ga", 0.1722, 0.8343, 0.0002], ["Ga", 0.9975, 0.9986, 0.996], ["Ga", 0.1662, 0.3338, 0.0094], ["Ga", 0.3292, 0.6616, 0.0002], ["Ga", 0.3275, 0.1654, 0.0028], ["Ga", 0.5036, 0.4986, 0.0021], ["Ga", 0.6634, 0.8359, 0.0015], ["Ga", 0.4988, 0.0058, 0.9997], ["Ga", 0.666, 0.3352, 0.9975], ["Ga", 0.8362, 0.6721, 0.9997], ["Ga", 0.848, 0.1781, 0.9997], ["N", 0.1671, 0.6665, 0.0141], ["N", 0.3337, 0.002, 0.0149], ["N", 0.1572, 0.1628, 0.015], ["N", 0.3361, 0.4998, 0.0148], ["N", 0.4945, 0.8342, 0.0136], ["N", 0.4993, 0.3305, 0.0145], ["N", 0.6681, 0.6696, 0.0143], ["N", 0.8346, 0.0034, 0.013], ["N", 0.6726, 0.1706, 0.0118], ["N", 0.8319, 0.5021, 0.0128], ["N", 0.0048, 0.8373, 0.0126], ["N", 0.0049, 0.345, 0.0151], ["Ga", 0.1662, 0.6664, 0.0556], ["Ga", 0.3335, 0.9993, 0.0562], ["Ga", 0.1647, 0.1634, 0.0569], ["Ga", 0.3358, 0.5023, 0.0571], ["Ga", 0.4993, 0.834, 0.0555], ["Ga", 0.5009, 0.3328, 0.056], ["Ga", 0.6679, 0.6676, 0.056], ["Ga", 0.8344, 0.0008, 0.055], ["Ga", 0.6673, 0.1675, 0.0547], ["Ga", 0.8329, 0.5001, 0.0548], ["Ga", 0.0008, 0.8342, 0.0549], ["Ga", 0.9981, 0.3349, 0.0569], ["N", 0.0, 0.5, 0.0693], ["N", 0.1667, 0.8333, 0.0693], ["N", 0.0, 0.0, 0.0693], ["N", 0.1667, 0.3333, 0.0693], ["N", 0.3333, 0.6667, 0.0693], ["N", 0.3333, 0.1667, 0.0693], ["N", 0.5, 0.5, 0.0693], ["N", 0.6667, 0.8333, 0.0693], ["N", 0.5, 0.0, 0.0693], ["N", 0.6667, 0.3333, 0.0693], ["N", 0.8333, 0.6667, 0.0693], ["N", 0.8333, 0.1667, 0.0693], ["Ga", 0.0, 0.5, 0.1113], ["Ga", 0.1667, 0.8333, 0.1113], ["Ga", 0.0, 0.0, 0.1113], ["Ga", 0.1667, 0.3333, 0.1113], ["Ga", 0.3333, 0.6667, 0.1113], ["Ga", 0.3333, 0.1667, 0.1113], ["Ga", 0.5, 0.5, 0.1113], ["Ga", 0.6667, 0.8333, 0.1113], ["Ga", 0.5, 0.0, 0.1113], ["Ga", 0.6667, 0.3333, 0.1113], ["Ga", 0.8333, 0.6667, 0.1113], ["Ga", 0.8333, 0.1667, 0.1113], ["N", 0.1667, 0.6667, 0.125], ["N", 0.3333, 1.0, 0.125], ["N", 0.1667, 0.1667, 0.125], ["N", 0.3333, 0.5, 0.125], ["N", 0.5, 0.8333, 0.125], ["N", 0.5, 0.3333, 0.125], ["N", 0.6667, 0.6667, 0.125], ["N", 0.8333, 1.0, 0.125], ["N", 0.6667, 0.1667, 0.125], ["N", 0.8333, 0.5, 0.125], ["N", 0.0, 0.8333, 0.125], ["N", 1.0, 0.3333, 0.125], ["Ga", 0.1667, 0.6667, 0.1669], ["Ga", 0.3333, 1.0, 0.1669], ["Ga", 0.1667, 0.1667, 0.1669], ["Ga", 0.3333, 0.5, 0.1669], ["Ga", 0.5, 0.8333, 0.1669], ["Ga", 0.5, 0.3333, 0.1669], ["Ga", 0.6667, 0.6667, 0.1669], ["Ga", 0.8333, 1.0, 0.1669], ["Ga", 0.6667, 0.1667, 0.1669], ["Ga", 0.8333, 0.5, 0.1669], ["Ga", 0.0, 0.8333, 0.1669], ["Ga", 1.0, 0.3333, 0.1669], ["N", 0.0, 0.5, 0.1806], ["N", 0.1667, 0.8333, 0.1806], ["N", 0.0, 0.0, 0.1806], ["N", 0.1667, 0.3333, 0.1806], ["N", 0.3333, 0.6667, 0.1806], ["N", 0.3333, 0.1667, 0.1806], ["N", 0.5, 0.5, 0.1806], ["N", 0.6667, 0.8333, 0.1806], ["N", 0.5, 0.0, 0.1806], ["N", 0.6667, 0.3333, 0.1806], ["N", 0.8333, 0.6667, 0.1806], ["N", 0.8333, 0.1667, 0.1806], ["Ga", 0.0, 0.5, 0.2225], ["Ga", 0.1667, 0.8333, 0.2225], ["Ga", 0.0, 0.0, 0.2225], ["Ga", 0.1667, 0.3333, 0.2225], ["Ga", 0.3333, 0.6667, 0.2225], ["Ga", 0.3333, 0.1667, 0.2225], ["Ga", 0.5, 0.5, 0.2225], ["Ga", 0.6667, 0.8333, 0.2225], ["Ga", 0.5, 0.0, 0.2225], ["Ga", 0.6667, 0.3333, 0.2225], ["Ga", 0.8333, 0.6667, 0.2225], ["Ga", 0.8333, 0.1667, 0.2225], ["N", 0.1667, 0.6667, 0.2363], ["N", 0.3333, 1.0, 0.2363], ["N", 0.1667, 0.1667, 0.2363], ["N", 0.3333, 0.5, 0.2363], ["N", 0.5, 0.8333, 0.2363], ["N", 0.5, 0.3333, 0.2363], ["N", 0.6667, 0.6667, 0.2363], ["N", 0.8333, 1.0, 0.2363], ["N", 0.6667, 0.1667, 0.2363], ["N", 0.8333, 0.5, 0.2363], ["N", 0.0, 0.8333, 0.2363], ["N", 1.0, 0.3333, 0.2363], ["H", 0.3333, 1.0, 0.2581], ["H", 0.1667, 0.1667, 0.2581], ["H", 0.3333, 0.5, 0.2581], ["H", 0.5, 0.8333, 0.2581], ["H", 0.6667, 0.6667, 0.2581], ["H", 0.6667, 0.1667, 0.2581], ["H", 0.8333, 0.5, 0.2581], ["H", 0.0, 0.8333, 0.2581], ["H", 1.0, 0.3333, 0.2581], ["La", 0.1364, 0.2668, 0.835], ["O", 0.4669, 0.7891, 0.7946], ["Mg", 0.2767, 0.6258, 0.7872], ["Mg", 0.46, 0.5834, 0.8391], ["Mg", 0.2196, 0.1073, 0.7845], ["O", 0.2955, 0.4881, 0.7634], ["La", 0.025, 0.8444, 0.6646], ["La", 0.0893, 0.4101, 0.9283], ["La", 0.6153, 0.9733, 0.7574], ["O", 0.1067, 0.9613, 0.7506], ["O", 0.1757, 0.9429, 0.807], ["O", 0.5707, 0.0612, 0.8469], ["O", 0.3442, 0.6698, 0.6394], ["O", 0.1887, 0.7009, 0.7618], ["Mg", 0.8504, 0.3385, 0.6558], ["O", 0.9716, 0.9783, 0.9571], ["Mg", 0.3681, 0.816, 0.9464], ["O", 0.7472, 0.0877, 0.7977], ["O", 0.6063, 0.7574, 0.7461], ["O", 0.5018, 0.4935, 0.9626], ["O", 0.2211, 0.5971, 0.6963], ["O", 0.1967, 0.1433, 0.8688], ["O", 0.0029, 0.0469, 0.6932], ["O", 0.6526, 0.3505, 0.959], ["O", 0.1821, 0.9247, 0.9079], ["O", 0.8192, 0.6889, 0.853], ["Mg", 0.378, 0.3938, 0.782], ["O", 0.9722, 0.3701, 0.7507], ["La", 0.0208, 0.6977, 0.9287], ["O", 0.0132, 0.5024, 0.6406], ["O", 0.3337, 0.1732, 0.6419], ["Mg", 0.524, 0.3747, 0.8272], ["O", 0.0397, 0.6461, 0.8365], ["Mg", 0.3875, 0.315, 0.9442], ["O", 0.8377, 0.6652, 0.6411], ["Mg", 0.3586, 0.2995, 0.8868], ["La", 0.7104, 0.0572, 0.9383], ["O", 0.5064, 0.4968, 0.6418], ["La", 0.7551, 0.9609, 0.6782], ["Mg", 0.609, 0.8044, 0.8936], ["Mg", 0.6774, 0.5293, 0.9429], ["O", 0.6058, 0.5073, 0.7237], ["O", 0.4937, 0.4527, 0.8633], ["La", 0.3906, 0.8386, 0.6805], ["O", 0.4827, 0.0108, 0.9596], ["La", 0.1058, 0.8771, 0.8492], ["O", 0.6723, 0.8442, 0.6368], ["O", 0.717, 0.4228, 0.8198], ["O", 0.8343, 0.6855, 0.9598], ["La", 0.2489, 0.1006, 0.7127], ["O", 0.9237, 0.024, 0.8385], ["O", 0.9973, 0.0019, 0.6375], ["La", 0.8457, 0.7969, 0.7425], ["La", 0.7934, 0.1196, 0.8592], ["La", 0.4214, 0.5581, 0.7206], ["O", 0.232, 0.9067, 0.6885], ["La", 0.7053, 0.505, 0.6795], ["O", 0.3098, 0.8335, 0.8542], ["Mg", 0.7944, 0.8255, 0.9412], ["O", 0.2047, 0.833, 0.961], ["O", 0.9029, 0.6566, 0.7709], ["O", 0.6191, 0.023, 0.7043], ["O", 0.8289, 0.3856, 0.6945], ["O", 0.674, 0.3229, 0.6412], ["La", 0.0613, 0.2345, 0.7414], ["Mg", 0.3061, 0.0242, 0.9431], ["Mg", 0.7783, 0.8294, 0.8388], ["O", 0.785, 0.8089, 0.797], ["O", 0.5462, 0.5406, 0.8042], ["Mg", 0.6432, 0.3013, 0.9194], ["O", 0.0108, 0.5285, 0.9592], ["Mg", 0.6768, 0.2171, 0.7114], ["O", 0.1805, 0.3474, 0.6407], ["O", 0.5888, 0.7815, 0.8523], ["O", 0.4828, 0.8521, 0.9123], ["Mg", 0.5396, 0.319, 0.7381], ["O", 0.7556, 0.4968, 0.9059], ["O", 0.6416, 0.2241, 0.7523], ["O", 0.5111, 0.2317, 0.6975], ["O", 0.6276, 0.6608, 0.9156], ["O", 0.8507, 0.0247, 0.7492], ["O", 0.0795, 0.1779, 0.7879], ["Mg", 0.4962, 0.1683, 0.6573], ["Mg", 0.3395, 0.3387, 0.658], ["Mg", 0.4793, 0.8723, 0.8314], ["O", 0.3254, 0.6362, 0.9606], ["Mg", 0.5189, 0.6731, 0.6493], ["O", 0.903, 0.7008, 0.7017], ["La", 0.8169, 0.3187, 0.7893], ["O", 0.4415, 0.2204, 0.9133], ["O", 0.3316, 0.2671, 0.814], ["Mg", 0.8853, 0.0226, 0.7941], ["Mg", 0.7823, 0.6204, 0.8058], ["O", 0.3533, 0.2461, 0.7544], ["O", 0.0858, 0.5726, 0.8948], ["Mg", 0.1923, 0.6327, 0.8557], ["O", 0.2822, 0.1518, 0.9653], ["La", 0.0613, 0.0895, 0.9109], ["La", 0.4349, 0.0143, 0.885], ["Mg", 0.4944, 0.6486, 0.9453], ["Mg", 0.1788, 0.5154, 0.6577], ["O", 0.8654, 0.1733, 0.6445], ["La", 0.0361, 0.578, 0.7265], ["O", 0.2579, 0.3349, 0.919], ["O", 0.2681, 0.5376, 0.8317], ["Mg", 0.105, 0.8063, 0.7764], ["O", 0.5466, 0.7411, 0.6873], ["O", 0.7989, 0.9454, 0.9069], ["O", 0.2672, 0.3205, 0.6969], ["O", 0.9859, 0.238, 0.8942], ["O", 0.9281, 0.3255, 0.8357], ["O", 0.6432, 0.8286, 0.9623], ["La", 0.8712, 0.4773, 0.8604], ["O", 0.6811, 0.1717, 0.9007], ["Mg", 0.0461, 0.1698, 0.6583], ["Mg", 0.6709, 0.5826, 0.8821], ["Mg", 0.5861, 0.7119, 0.7859], ["O", 0.4879, 0.9992, 0.6422], ["O", 0.9059, 0.219, 0.9617]]}, "structure_after_r2scan": {"lattice_angstrom": [[9.567, 5.524, 0.0], [-9.567, 5.524, 0.0], [0.0, 0.0, 46.682]], "sites_fractional": [["Ga", 0.9991, 0.4985, 0.6015], ["Ga", 0.1685, 0.8332, 0.5925], ["Ga", 0.0037, 0.0047, 0.5997], ["Ga", 0.1675, 0.3344, 0.6003], ["Ga", 0.3366, 0.6677, 0.6], ["Ga", 0.332, 0.1661, 0.6017], ["Ga", 0.5013, 0.4947, 0.6014], ["Ga", 0.6732, 0.8356, 0.599], ["Ga", 0.5031, 0.9964, 0.6034], ["Ga", 0.6672, 0.3296, 0.6016], ["Ga", 0.828, 0.6591, 0.6017], ["Ga", 0.8386, 0.1638, 0.604], ["N", 0.1673, 0.6648, 0.5868], ["N", 0.3369, 0.0009, 0.5875], ["N", 0.1708, 0.1697, 0.5863], ["N", 0.3365, 0.5001, 0.587], ["N", 0.5022, 0.834, 0.5869], ["N", 0.5016, 0.3303, 0.5873], ["N", 0.6657, 0.6629, 0.5869], ["N", 0.8374, 0.0029, 0.5864], ["N", 0.6701, 0.1625, 0.5887], ["N", 0.8331, 0.4968, 0.5871], ["N", 0.9985, 0.8306, 0.5875], ["N", 0.9994, 0.3317, 0.5874], ["Ga", 0.1664, 0.6639, 0.5445], ["Ga", 0.3368, 0.0031, 0.545], ["Ga", 0.1678, 0.1679, 0.5452], ["Ga", 0.3341, 0.4995, 0.5455], ["Ga", 0.5004, 0.8342, 0.5455], ["Ga", 0.5008, 0.3336, 0.5458], ["Ga", 0.6659, 0.6656, 0.5455], ["Ga", 0.8336, 0.0017, 0.5452], ["Ga", 0.668, 0.1661, 0.5466], ["Ga", 0.8329, 0.4991, 0.5457], ["Ga", 0.9972, 0.8327, 0.5448], ["Ga", 0.9991, 0.332, 0.5459], ["N", 0.0, 0.5, 0.5317], ["N", 0.1667, 0.8333, 0.5317], ["N", 0.0, 0.0, 0.5317], ["N", 0.1667, 0.3333, 0.5317], ["N", 0.3333, 0.6667, 0.5317], ["N", 0.3333, 0.1667, 0.5317], ["N", 0.5, 0.5, 0.5317], ["N", 0.6667, 0.8333, 0.5317], ["N", 0.5, 0.0, 0.5317], ["N", 0.6667, 0.3333, 0.5317], ["N", 0.8333, 0.6667, 0.5317], ["N", 0.8333, 0.1667, 0.5317], ["Ga", 0.0, 0.5, 0.4898], ["Ga", 0.1667, 0.8333, 0.4898], ["Ga", 0.0, 0.0, 0.4898], ["Ga", 0.1667, 0.3333, 0.4898], ["Ga", 0.3333, 0.6667, 0.4898], ["Ga", 0.3333, 0.1667, 0.4898], ["Ga", 0.5, 0.5, 0.4898], ["Ga", 0.6667, 0.8333, 0.4898], ["Ga", 0.5, 0.0, 0.4898], ["Ga", 0.6667, 0.3333, 0.4898], ["Ga", 0.8333, 0.6667, 0.4898], ["Ga", 0.8333, 0.1667, 0.4898], ["N", 0.1667, 0.6667, 0.476], ["N", 0.3333, 1.0, 0.476], ["N", 0.1667, 0.1667, 0.476], ["N", 0.3333, 0.5, 0.476], ["N", 0.5, 0.8333, 0.476], ["N", 0.5, 0.3333, 0.476], ["N", 0.6667, 0.6667, 0.476], ["N", 0.8333, 1.0, 0.476], ["N", 0.6667, 0.1667, 0.476], ["N", 0.8333, 0.5, 0.476], ["N", 0.0, 0.8333, 0.476], ["N", 1.0, 0.3333, 0.476], ["Ga", 0.1667, 0.6667, 0.4341], ["Ga", 0.3333, 1.0, 0.4341], ["Ga", 0.1667, 0.1667, 0.4341], ["Ga", 0.3333, 0.5, 0.4341], ["Ga", 0.5, 0.8333, 0.4341], ["Ga", 0.5, 0.3333, 0.4341], ["Ga", 0.6667, 0.6667, 0.4341], ["Ga", 0.8333, 1.0, 0.4341], ["Ga", 0.6667, 0.1667, 0.4341], ["Ga", 0.8333, 0.5, 0.4341], ["Ga", 0.0, 0.8333, 0.4341], ["Ga", 1.0, 0.3333, 0.4341], ["N", 0.0, 0.5, 0.4204], ["N", 0.1667, 0.8333, 0.4204], ["N", 0.0, 0.0, 0.4204], ["N", 0.1667, 0.3333, 0.4204], ["N", 0.3333, 0.6667, 0.4204], ["N", 0.3333, 0.1667, 0.4204], ["N", 0.5, 0.5, 0.4204], ["N", 0.6667, 0.8333, 0.4204], ["N", 0.5, 0.0, 0.4204], ["N", 0.6667, 0.3333, 0.4204], ["N", 0.8333, 0.6667, 0.4204], ["N", 0.8333, 0.1667, 0.4204], ["Ga", 0.0, 0.5, 0.3785], ["Ga", 0.1667, 0.8333, 0.3785], ["Ga", 0.0, 0.0, 0.3785], ["Ga", 0.1667, 0.3333, 0.3785], ["Ga", 0.3333, 0.6667, 0.3785], ["Ga", 0.3333, 0.1667, 0.3785], ["Ga", 0.5, 0.5, 0.3785], ["Ga", 0.6667, 0.8333, 0.3785], ["Ga", 0.5, 0.0, 0.3785], ["Ga", 0.6667, 0.3333, 0.3785], ["Ga", 0.8333, 0.6667, 0.3785], ["Ga", 0.8333, 0.1667, 0.3785], ["N", 0.1667, 0.6667, 0.3648], ["N", 0.3333, 1.0, 0.3648], ["N", 0.1667, 0.1667, 0.3648], ["N", 0.3333, 0.5, 0.3648], ["N", 0.5, 0.8333, 0.3648], ["N", 0.5, 0.3333, 0.3648], ["N", 0.6667, 0.6667, 0.3648], ["N", 0.8333, 1.0, 0.3648], ["N", 0.6667, 0.1667, 0.3648], ["N", 0.8333, 0.5, 0.3648], ["N", 0.0, 0.8333, 0.3648], ["N", 1.0, 0.3333, 0.3648], ["H", 0.3333, 1.0, 0.3429], ["H", 0.1667, 0.1667, 0.3429], ["H", 0.3333, 0.5, 0.3429], ["H", 0.5, 0.8333, 0.3429], ["H", 0.6667, 0.6667, 0.3429], ["H", 0.6667, 0.1667, 0.3429], ["H", 0.8333, 0.5, 0.3429], ["H", 0.0, 0.8333, 0.3429], ["H", 1.0, 0.3333, 0.3429], ["Ga", 0.9986, 0.5061, 0.9984], ["Ga", 0.1708, 0.8336, 0.9999], ["Ga", 0.9947, 0.998, 0.9956], ["Ga", 0.164, 0.3327, 0.0088], ["Ga", 0.3269, 0.6601, 0.0005], ["Ga", 0.3252, 0.1642, 0.0027], ["Ga", 0.5007, 0.4971, 0.0019], ["Ga", 0.6613, 0.8347, 0.001], ["Ga", 0.4984, 0.0061, 0.9991], ["Ga", 0.664, 0.3343, 0.9976], ["Ga", 0.8341, 0.6705, 0.9993], ["Ga", 0.8444, 0.1771, 0.9999], ["N", 0.1652, 0.666, 0.0143], ["N", 0.3329, 0.0013, 0.0147], ["N", 0.1547, 0.1617, 0.015], ["N", 0.3341, 0.4987, 0.015], ["N", 0.493, 0.8339, 0.0135], ["N", 0.4971, 0.3297, 0.0146], ["N", 0.6663, 0.6684, 0.014], ["N", 0.8322, 0.0022, 0.013], ["N", 0.6704, 0.1702, 0.0122], ["N", 0.8304, 0.5014, 0.0129], ["N", 0.0029, 0.8366, 0.0123], ["N", 0.0029, 0.3438, 0.0152], ["Ga", 0.166, 0.6665, 0.0555], ["Ga", 0.3335, 0.9992, 0.0559], ["Ga", 0.1643, 0.1634, 0.0567], ["Ga", 0.3354, 0.5019, 0.0569], ["Ga", 0.4991, 0.8341, 0.0552], ["Ga", 0.5007, 0.3328, 0.0558], ["Ga", 0.6678, 0.6675, 0.0556], ["Ga", 0.834, 0.0004, 0.0547], ["Ga", 0.6667, 0.1673, 0.0546], ["Ga", 0.8327, 0.5002, 0.0547], ["Ga", 0.0005, 0.8341, 0.0545], ["Ga", 0.9981, 0.335, 0.0568], ["N", 0.0, 0.5, 0.0693], ["N", 0.1667, 0.8333, 0.0693], ["N", 0.0, 0.0, 0.0693], ["N", 0.1667, 0.3333, 0.0693], ["N", 0.3333, 0.6667, 0.0693], ["N", 0.3333, 0.1667, 0.0693], ["N", 0.5, 0.5, 0.0693], ["N", 0.6667, 0.8333, 0.0693], ["N", 0.5, 0.0, 0.0693], ["N", 0.6667, 0.3333, 0.0693], ["N", 0.8333, 0.6667, 0.0693], ["N", 0.8333, 0.1667, 0.0693], ["Ga", 0.0, 0.5, 0.1113], ["Ga", 0.1667, 0.8333, 0.1113], ["Ga", 0.0, 0.0, 0.1113], ["Ga", 0.1667, 0.3333, 0.1113], ["Ga", 0.3333, 0.6667, 0.1113], ["Ga", 0.3333, 0.1667, 0.1113], ["Ga", 0.5, 0.5, 0.1113], ["Ga", 0.6667, 0.8333, 0.1113], ["Ga", 0.5, 0.0, 0.1113], ["Ga", 0.6667, 0.3333, 0.1113], ["Ga", 0.8333, 0.6667, 0.1113], ["Ga", 0.8333, 0.1667, 0.1113], ["N", 0.1667, 0.6667, 0.125], ["N", 0.3333, 1.0, 0.125], ["N", 0.1667, 0.1667, 0.125], ["N", 0.3333, 0.5, 0.125], ["N", 0.5, 0.8333, 0.125], ["N", 0.5, 0.3333, 0.125], ["N", 0.6667, 0.6667, 0.125], ["N", 0.8333, 1.0, 0.125], ["N", 0.6667, 0.1667, 0.125], ["N", 0.8333, 0.5, 0.125], ["N", 0.0, 0.8333, 0.125], ["N", 1.0, 0.3333, 0.125], ["Ga", 0.1667, 0.6667, 0.1669], ["Ga", 0.3333, 1.0, 0.1669], ["Ga", 0.1667, 0.1667, 0.1669], ["Ga", 0.3333, 0.5, 0.1669], ["Ga", 0.5, 0.8333, 0.1669], ["Ga", 0.5, 0.3333, 0.1669], ["Ga", 0.6667, 0.6667, 0.1669], ["Ga", 0.8333, 1.0, 0.1669], ["Ga", 0.6667, 0.1667, 0.1669], ["Ga", 0.8333, 0.5, 0.1669], ["Ga", 0.0, 0.8333, 0.1669], ["Ga", 1.0, 0.3333, 0.1669], ["N", 0.0, 0.5, 0.1806], ["N", 0.1667, 0.8333, 0.1806], ["N", 0.0, 0.0, 0.1806], ["N", 0.1667, 0.3333, 0.1806], ["N", 0.3333, 0.6667, 0.1806], ["N", 0.3333, 0.1667, 0.1806], ["N", 0.5, 0.5, 0.1806], ["N", 0.6667, 0.8333, 0.1806], ["N", 0.5, 0.0, 0.1806], ["N", 0.6667, 0.3333, 0.1806], ["N", 0.8333, 0.6667, 0.1806], ["N", 0.8333, 0.1667, 0.1806], ["Ga", 0.0, 0.5, 0.2225], ["Ga", 0.1667, 0.8333, 0.2225], ["Ga", 0.0, 0.0, 0.2225], ["Ga", 0.1667, 0.3333, 0.2225], ["Ga", 0.3333, 0.6667, 0.2225], ["Ga", 0.3333, 0.1667, 0.2225], ["Ga", 0.5, 0.5, 0.2225], ["Ga", 0.6667, 0.8333, 0.2225], ["Ga", 0.5, 0.0, 0.2225], ["Ga", 0.6667, 0.3333, 0.2225], ["Ga", 0.8333, 0.6667, 0.2225], ["Ga", 0.8333, 0.1667, 0.2225], ["N", 0.1667, 0.6667, 0.2363], ["N", 0.3333, 1.0, 0.2363], ["N", 0.1667, 0.1667, 0.2363], ["N", 0.3333, 0.5, 0.2363], ["N", 0.5, 0.8333, 0.2363], ["N", 0.5, 0.3333, 0.2363], ["N", 0.6667, 0.6667, 0.2363], ["N", 0.8333, 1.0, 0.2363], ["N", 0.6667, 0.1667, 0.2363], ["N", 0.8333, 0.5, 0.2363], ["N", 0.0, 0.8333, 0.2363], ["N", 1.0, 0.3333, 0.2363], ["H", 0.3333, 1.0, 0.2581], ["H", 0.1667, 0.1667, 0.2581], ["H", 0.3333, 0.5, 0.2581], ["H", 0.5, 0.8333, 0.2581], ["H", 0.6667, 0.6667, 0.2581], ["H", 0.6667, 0.1667, 0.2581], ["H", 0.8333, 0.5, 0.2581], ["H", 0.0, 0.8333, 0.2581], ["H", 1.0, 0.3333, 0.2581], ["La", 0.1233, 0.2546, 0.8342], ["O", 0.4474, 0.7788, 0.7949], ["Mg", 0.2589, 0.6184, 0.7867], ["Mg", 0.4471, 0.57, 0.8396], ["Mg", 0.2025, 0.0945, 0.7838], ["O", 0.28, 0.4809, 0.7635], ["La", 0.9974, 0.8355, 0.6651], ["La", 0.082, 0.403, 0.9281], ["La", 0.594, 0.9621, 0.7587], ["O", 0.0891, 0.9494, 0.7497], ["O", 0.1576, 0.9291, 0.806], ["O", 0.5522, 0.0475, 0.8468], ["O", 0.3376, 0.6652, 0.6393], ["O", 0.1718, 0.6922, 0.7609], ["Mg", 0.8437, 0.3349, 0.6559], ["O", 0.9612, 0.9771, 0.9569], ["Mg", 0.3694, 0.8153, 0.9473], ["O", 0.73, 0.077, 0.7983], ["O", 0.5824, 0.7441, 0.7467], ["O", 0.4938, 0.4885, 0.9625], ["O", 0.2091, 0.5864, 0.696], ["O", 0.1881, 0.1371, 0.8683], ["O", 0.9632, 0.0149, 0.6939], ["O", 0.6484, 0.3482, 0.9593], ["O", 0.1694, 0.9164, 0.9079], ["O", 0.8102, 0.68, 0.8528], ["Mg", 0.3601, 0.3833, 0.7818], ["O", 0.9517, 0.3579, 0.7494], ["La", 0.0169, 0.6906, 0.9286], ["O", 0.0067, 0.497, 0.6404], ["O", 0.3386, 0.1735, 0.6407], ["Mg", 0.5095, 0.3612, 0.8264], ["O", 0.0306, 0.6333, 0.835], ["Mg", 0.3764, 0.3104, 0.9439], ["O", 0.8258, 0.6509, 0.6404], ["Mg", 0.35, 0.2911, 0.8865], ["La", 0.7189, 0.0563, 0.9361], ["O", 0.4966, 0.4908, 0.6421], ["La", 0.7351, 0.9627, 0.6786], ["Mg", 0.5979, 0.7914, 0.8931], ["Mg", 0.6704, 0.5236, 0.9424], ["O", 0.5801, 0.4947, 0.7219], ["O", 0.4858, 0.4416, 0.8629], ["La", 0.3724, 0.8282, 0.6807], ["O", 0.4861, 0.0116, 0.9591], ["La", 0.0932, 0.8621, 0.8484], ["O", 0.676, 0.8336, 0.6376], ["O", 0.7031, 0.4125, 0.8194], ["O", 0.8297, 0.6806, 0.9593], ["La", 0.2328, 0.0848, 0.7126], ["O", 0.9098, 0.0145, 0.8382], ["O", 0.0162, 0.0166, 0.6378], ["La", 0.8235, 0.786, 0.7418], ["La", 0.7768, 0.1082, 0.8583], ["La", 0.4035, 0.5529, 0.7212], ["O", 0.209, 0.8912, 0.6864], ["La", 0.6891, 0.4925, 0.6791], ["O", 0.2944, 0.8183, 0.8548], ["Mg", 0.7875, 0.8178, 0.9407], ["O", 0.2045, 0.8327, 0.961], ["O", 0.8827, 0.6428, 0.7695], ["O", 0.5911, 0.0115, 0.706], ["O", 0.8132, 0.3728, 0.6946], ["O", 0.6674, 0.3157, 0.6409], ["La", 0.0396, 0.2186, 0.741], ["Mg", 0.3014, 0.0231, 0.9426], ["Mg", 0.7671, 0.8192, 0.8388], ["O", 0.7679, 0.7975, 0.7967], ["O", 0.5306, 0.5283, 0.8038], ["Mg", 0.6314, 0.2909, 0.9199], ["O", 0.0085, 0.526, 0.9596], ["Mg", 0.6605, 0.2088, 0.7128], ["O", 0.1736, 0.3433, 0.6398], ["O", 0.5757, 0.769, 0.8517], ["O", 0.4726, 0.8379, 0.9123], ["Mg", 0.5205, 0.311, 0.7382], ["O", 0.7449, 0.4857, 0.9055], ["O", 0.6213, 0.2172, 0.7533], ["O", 0.4958, 0.2229, 0.6975], ["O", 0.6179, 0.6494, 0.9154], ["O", 0.828, 0.0127, 0.7492], ["O", 0.0629, 0.1654, 0.7871], ["Mg", 0.4917, 0.1605, 0.6575], ["Mg", 0.3281, 0.3276, 0.6573], ["Mg", 0.4623, 0.8584, 0.8319], ["O", 0.3213, 0.6329, 0.9612], ["Mg", 0.5123, 0.6687, 0.6498], ["O", 0.8818, 0.682, 0.7022], ["La", 0.8016, 0.309, 0.7893], ["O", 0.4289, 0.2107, 0.9138], ["O", 0.3187, 0.2527, 0.8127], ["Mg", 0.8678, 0.0114, 0.794], ["Mg", 0.765, 0.6081, 0.8048], ["O", 0.3313, 0.2382, 0.7527], ["O", 0.0715, 0.5601, 0.8943], ["Mg", 0.1787, 0.6174, 0.8557], ["O", 0.2754, 0.1477, 0.9656], ["La", 0.0519, 0.0784, 0.9096], ["La", 0.4217, 0.0004, 0.8856], ["Mg", 0.4875, 0.6444, 0.9448], ["Mg", 0.1713, 0.5077, 0.6573], ["O", 0.8588, 0.17, 0.6449], ["La", 0.0157, 0.5674, 0.7256], ["O", 0.2478, 0.3286, 0.9182], ["O", 0.2549, 0.5207, 0.8327], ["Mg", 0.0838, 0.793, 0.7756], ["O", 0.5319, 0.7356, 0.6877], ["O", 0.7903, 0.9286, 0.9052], ["O", 0.2161, 0.2804, 0.6931], ["O", 0.9581, 0.2204, 0.8982], ["O", 0.9154, 0.3143, 0.8357], ["O", 0.6379, 0.824, 0.9619], ["La", 0.86, 0.4689, 0.86], ["O", 0.6653, 0.1603, 0.9002], ["Mg", 0.0468, 0.17, 0.6625], ["Mg", 0.6619, 0.5724, 0.8819], ["Mg", 0.5676, 0.7014, 0.7866], ["O", 0.4873, 0.9922, 0.6425], ["O", 0.8998, 0.2192, 0.9623]]}, "definitions": "The barrier for holes is the channel's valence edge less the insulator's, and that for electrons is the insulator's conduction edge less the channel's. By our own rule, the glass's valence edge passes over one filled level for every 20 anions, which in oxides usually puts it 0.2 to 0.7 eV under the highest, and with nitrogen can put it further. Its conduction edge passes over up to as many empty levels that are spread over fewer than ten atoms.", "run_times": ["r²SCAN and HSE06 on the channel's crystal (4 atoms): 11 s on 16 vCPUs (Intel Xeon).", "melt, quench and vibrations of the glass with PET-MAD, 6 runs (110 atoms): 2,169 to 2,348 s each on 4 vCPUs (AMD EPYC).", "r²SCAN relaxation of the glass in the DFT code, 6 runs (110 atoms): 108 to 551 s each on 16 vCPUs (AMD EPYC).", "levels of the glass in the DFT code, once with HSE06 and twice with dielectric-dependent PBE0, 6 runs (110 atoms): 311 to 497 s each on 16 vCPUs (AMD EPYC).", "melt and quench of the insulator on the channel with PET-MAD, 10 runs (287 atoms): 1,175 to 1,809 s each on 16 vCPUs (AMD EPYC).", "r²SCAN relaxation of the stack in the DFT code, 10 runs (377 atoms): 331 to 1,487 s each on 16 vCPUs (AMD EPYC, Intel Xeon)."]}